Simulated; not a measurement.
{"formula": "Cs2KNa2ReO6", "space_group": "C2/m", "property": "Bader charges", "method": {"name": "r²SCAN, with Bader's analysis of the density", "program": "our DFT code", "known_error": "In our tests on over 100 crystals, our DFT code's and VASP's mean charges of an element differed by 0.01 e in the median, and by about 0.3 e at most, in perchlorates, where our DFT code's match a calculation with all the electrons."}, "notes": ["A Bader charge is not an oxidation state: in a salt it's usually smaller, and in an alloy it also counts how the atoms share the space.", "Our own script averages the atoms' charges, and gives any maximum of the density on a bond between two like atoms of a non-metal or metalloid to those atoms.", "The values leave out spin–orbit coupling.", "The remaining notes are on the crystal's structure and ground state.", "The gap in r²SCAN is typically 20 to 30% too narrow, by our tests."], "values": {"mean_charges_e": {"Cs": 0.84, "K": 0.85, "Na": 0.87, "Re": 3.08, "O": -1.22}, "mean_basin_volumes_Å3": {"Cs": 34.7, "K": 19.4, "Na": 9.3, "Re": 8.8, "O": 16.6}}, "structure": {"cell": {"a": 6.565, "b": 12.554, "c": 5.696, "beta": 107.75}, "sites": [["Cs", "4g", 0, 0.177, 0], ["K", "2c", 0, 0, 0.5], ["Na", "4h", 0, 0.3891, 0.5], ["Re", "2b", 0, 0.5, 0], ["O", "4i", 0.3092, 0, 0.1927], ["O", "8j", 0.1648, 0.3934, 0.2082]], "relaxed_in": "r²SCAN", "starting_structure": "a calculated one from the Open Quantum Materials Database"}, "ground_state": {"method": "r²SCAN", "program": "our DFT code", "energy_above_hull_meV_per_atom": 48, "magnetic_order": "none"}, "notes_on_the_results": {"notes": ["The basins leave out 3% of the cell, where the density is under 0.001 electrons per bohr³."]}, "run_times": {"this_property": ["Our DFT code, r²SCAN single point with Bader charges (12 atoms, 192 k-points): 45 s on 4 vCPUs (Intel Xeon)."]}}